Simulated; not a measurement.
{"formula": "Tm3InN", "space_group": "Pm-3m", "property": "electric field gradients and quadrupole couplings", "method": {"name": "r²SCAN", "program": "our DFT code", "known_error": "In our tests on 74 crystals, 83 quadrupole couplings of various elements lay typically 10% from the measured ones, and within 25% four times in five, though small ones can be far off."}, "notes": ["The gradients are for atoms at rest. Vzz is the tensor's principal value of largest size.", "Spin–orbit coupling is left out, which can move the gradients at and beside In. In our tests it moved some heavy elements' by next to nothing, and Bi's in Bi₂Se₃ by over half.", "In our tests on five metals of lanthanides with 4f in the core, each relaxed in both codes, our DFT code's and VASP's gradients at atoms other than the lanthanide and Pt differed by up to a quarter, and small ones and their asymmetries by more.", "The remaining notes are on the crystal's structure and ground state.", "Tm is calculated as trivalent, with its 4f electrons held in the core, so their moment and levels are left out. Its PAW file is pslibrary's, regenerated with an added f projector that was set by agreement with VASP."], "values": {"sites": {"Tm": {"Vzz_1e21_V_per_m2": null}, "In": {"Vzz_1e21_V_per_m2": 0.0}, "N": {"Vzz_1e21_V_per_m2": 0.0}}}, "structure": {"cell": {"a": 4.701}, "sites": [["Tm", "3c", 0, 0.5, 0.5], ["In", "1a", 0, 0, 0], ["N", "1b", 0.5, 0.5, 0.5]], "relaxed_in": "r²SCAN", "starting_structure": "a measured one from the Crystallography Open Database"}, "ground_state": {"method": "r²SCAN", "program": "our DFT code", "energy_above_hull_meV_per_atom": 0, "magnetic_order_without_4f_moments": "none"}, "notes_on_the_results": {"notes": ["In 10²¹ V/m², Vzz comes out as −36.0 (asymmetry 0.00) at Tm. That isn't given as a value, since the 4f electrons are frozen as a round shell, which leaves out their own gradient."]}, "run_times": {"this_property": ["Our DFT code, r²SCAN single point with electric field gradients, 2 runs (5 atoms): 7 s (2,048 k-points) and 11 s (4,000 k-points) on 4 vCPUs (AMD EPYC)."]}}